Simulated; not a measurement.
{"formula": "Ra2CmMoO6", "space_group": "I4/mmm", "property": "effective masses", "method": {"name": "r²SCAN+U without spin–orbit coupling or phonons, as the bare bands' conductivity masses, averaged over each edge's carriers at 300 K", "program": "The DFT code and BoltzTraP2 26.3.1", "known_error": "We have no test on magnets or on f bands, whose masses depend strongly on the functional and the U."}, "notes": ["A carrier's mass is the harmonic mean over directions.", "The distance to the next band is the least at one k-point, among the states within 0.1 eV of the edge.", "The moments are held in their order, which a real crystal may have lost at 300 K. Another order, even of nearly the same energy, can halve or double a heavy mass.", "Values are capped at 50 mₑ. A heavier mass is only rough, and the interpolation's noise can make it far too light.", "These masses can depend strongly on the U, and with the same U two codes differed by a quarter in one of our tests. Real carriers in such a crystal may hop as small polarons, which are left out.", "In reality an actinide's 5f bands are much changed by spin–orbit coupling and by correlation, which are left out, so the figures for any edge that is made of them are only a rough guide.", "The remaining notes are on the crystal's structure and ground state.", "Nearly all the compounds of Cm and Ra from which the hull is built are copies of like elements' compounds, so a missing competing phase is likelier than usual.", "The gap in r²SCAN+U may be too narrow, but a U on Mo or W can also open a gap in a crystal that is really a metal.", "r²SCAN+U can choose the wrong magnetic order, or give one to a crystal that really has none."], "structure": {"cell": {"a": 6.132, "c": 8.504}, "sites": [["Ra", "4d", 0, 0.5, 0.25], ["Cm", "2a", 0, 0, 0], ["Mo", "2b", 0, 0, 0.5], ["O", "4e", 0, 0, 0.2748], ["O", "8h", 0.2662, 0.2662, 0]], "relaxed_in": "r²SCAN+U (U = 2.7 eV on Mo)", "starting_structure": "a guess, made by putting other elements into another crystal's structure, with its cell estimated from like compounds, by learned potentials and a fit to DFT's volumes"}, "values": {"electron_mass_mₑ": 0.88, "electron_masses_by_direction_mₑ": {"in the ab plane": 1.3, "along c": 0.55}, "electron_density_of_states_mass_mₑ": 1.8, "effective_density_of_conduction_states_at_300_K_per_cm3": 5.9e+19, "distance_to_the_next_conduction_band_of_its_spin_eV": 0.0, "hole_mass_mₑ": 1.9, "hole_masses_by_direction_mₑ": {"in the ab plane": 1.2, "along c": "over 50"}, "hole_density_of_states_mass_mₑ": 3.1, "effective_density_of_valence_states_at_300_K_per_cm3": 1.4e+20, "distance_to_the_next_valence_band_of_its_spin_eV": 0.8}, "ground_state": {"method": "r²SCAN+U", "program": "dft", "energy_above_hull_meV_per_atom": 0, "magnetic_order": "antiferromagnetic"}, "notes_on_the_results": {"notes": ["Two bands of one spin meet at the conduction bottom, to within 5 meV.", "Holes: 1.25 mₑ in the ab plane and 730 along c, with a harmonic mean of 1.88. Their density-of-states mass, with all bands and valleys, is 3.11 mₑ. At the edge's own wavevector, the next band of its spin lies 0.92 eV lower. Among the states within 0.1 eV of the edge, that vertical distance falls to about 0.80 eV.", "The magnetic cell is twice as large as the crystal's primitive cell. That folds the bands, so the next band can be the same one, brought from another wavevector.", "The remaining notes are on the crystal's structure and ground state.", "The crystal's relaxation began in space group P-1 with 10 atoms in the primitive cell, and ended within 0.03 Å of the higher symmetry of space group I4/mmm."]}, "run_times": {"this_property": ["r²SCAN+U single point with band energies, 5 runs (20 atoms, 108 k-points, spin-polarised): from 78 s (bands at 91 k-points) to 4.6 min (bands at 320 k-points) on 16 vCPUs (Intel Xeon), summing to 16 min.", "BoltzTraP2, band interpolation and Boltzmann transport (20 atoms, 6 bands, 612 irreducible k-points): 11 s on 4 vCPUs (AMD EPYC).", "Together these used 4.3 vCPU-hours."]}}